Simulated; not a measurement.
{"formula": "Ba2LaNbO6", "space_group": "P2_1/c", "property": "spin–orbit splittings at the band edges", "method": {"name": "r²SCAN with spin–orbit coupling", "program": "dft", "known_error": "In our tests on 11 semiconductors with no atom heavier than tellurium, r²SCAN's split-off energies were typically 5% under the measured ones (in Carrier and Wei, arXiv:cond-mat/0403409), while its gaps are usually too narrow, and its spin splittings have had only one test against measurement (Sakano et al., arXiv:1205.3005)."}, "notes": ["The bands, and so the gap, were made self-consistent with spin–orbit coupling, with no atom moved.", "The crystal has an inversion, which with time reversal keeps every level twofold, so no band's spins are split.", "Coordinates of k are in the reciprocal axes of the conventional cell.", "The remaining notes are on the crystal's structure and ground state.", "In a wide-gap oxide of Ti, V, Nb, Ta, Mo or W, the gap in r²SCAN is typically 0 to 15% below the measured edge of absorption, by our tests."], "values": {"r²SCAN_gap_without_the_coupling_eV": 3.61, "r²SCAN_gap_with_the_coupling_eV": 3.6, "valence_top_at": "near k = (0.42, 0.33, −0.33)", "conduction_bottom_at": "Γ", "valence_spin_splitting_meV": 0, "valence_spin_splitting_coefficient_α_eV_Å": 0, "conduction_spin_splitting_meV": 0, "conduction_spin_splitting_coefficient_α_eV_Å": 0}, "structure": {"cell": {"a": 6.163, "b": 6.097, "c": 10.537, "beta": 125.14}, "sites": [["Ba", "4e", 0.2585, 0.0098, 0.7519], ["La", "2a", 0, 0, 0], ["Nb", "2d", 0.5, 0, 0.5], ["O", "4e", 0.2022, 0.0065, 0.2736], ["O", "4e", 0.3017, 0.7186, 0.0389], ["O", "4e", 0.3266, 0.2433, 0.5395]], "relaxed_in": "r²SCAN", "starting_structure": "a calculated one from the Alexandria database"}, "ground_state": {"method": "r²SCAN", "program": "dft", "energy_above_hull_meV_per_atom": 0, "magnetic_order": "none"}, "notes_on_the_results": {"notes": ["Without the coupling, neither edge is a threefold level that lies clear of the other bands, so no split-off energy is given."]}, "run_times": {"this_property": ["r²SCAN+SOC single point with band energies (20 atoms, 36 k-points, with a search for the band edges over many further k-points): 24 s on 16 vCPUs (AMD EPYC)."]}}